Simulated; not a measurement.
{"formula": "Mn2WSi", "space_group": "Fm-3m", "property": "relaxed structure and formation energy", "method": {"name": "r²SCAN", "program": "dft", "known_error": "On alloys and other crystals with few anions or none in our tests, it missed measured formation enthalpies by 0.05 eV per atom and volumes by 1.5% on average. Its competing phases and elements may have used any of our builds. Put on one zero, their energies agreed within 0.13 meV per atom in nine of ten, but about one magnetic run in fifty ended in another state."}, "notes": ["A learned potential took the relaxation's first steps, and DFT finished it. No distortion of lower symmetry was looked for, except any that an order of spins or orbitals brings, so the crystal may be unstable against one.", "The values with spin–orbit coupling rest on a further run, with no atom moved. All the others leave it out.", "The hull is built from a list of measured and predicted phases of these elements, in the same method. Most of those were relaxed by a learned potential and then loosely by DFT, which in a few left the potential's cell as it was.", "In our tests the cohesive energies of 22 transition metals missed by 0.4 eV per atom on average, and a compound carries its elements' errors in proportion.", "The states at the Fermi level are averaged over about 0.1 eV.", "Our list of phases has no other structure of this formula, so none was compared."], "values": {"formation_energy_eV_per_atom": -0.133, "energy_above_hull_meV_per_atom": 127, "cohesive_energy_eV_per_atom": 4.91, "band_gap_eV": 0.0, "states_at_fermi_level_per_eV_per_atom": 0.25, "unenhanced_sommerfeld_coefficient_mJ_per_K2_per_mol_of_atoms": 0.59, "density_g_per_cm3": 11.25, "volume_Å3_per_atom": 11.88, "magnetic_order": "none", "formation_energy_with_spin_orbit_eV_per_atom": -0.125, "band_gap_with_spin_orbit_eV": 0.0, "states_at_fermi_level_with_spin_orbit_per_eV_per_atom": 0.23, "dimensions_of_bonding": 3, "is_polar": false, "nearest_neighbours_Å": {"Mn–Si": 2.49, "Mn–W": 2.49}, "neighbours": {"Mn": "4 Si at 2.49 Å, 4 W at 2.49 Å and 6 Mn at 2.87 Å", "W": "8 Mn at 2.49 Å and 6 Si at 2.87 Å", "Si": "8 Mn at 2.49 Å and 6 W at 2.87 Å"}, "lowest_mixture_of_other_formulas": [{"formula": "Mn5Si3", "space_group": "P6_3/mcm", "share_of_atoms": 0.5, "formation_energy_eV_per_atom": -0.378, "structure_is_from": "the Materials Project"}, {"formula": "Mn3Si", "space_group": "I4/mmm", "share_of_atoms": 0.25, "formation_energy_eV_per_atom": -0.283, "structure_is_from": "our own calculations"}, {"formula": "W", "share_of_atoms": 0.25}], "energy_above_that_mixture_meV_per_atom": 127}, "structure": {"cell": {"a": 5.749}, "sites": [["Mn", "8c", 0.25, 0.25, 0.25], ["W", "4a", 0, 0, 0], ["Si", "4b", 0.5, 0.5, 0.5]], "relaxed_in": "r²SCAN", "before_relaxation": {"source": "a calculated one from the Open Quantum Materials Database", "space_group": "Fm-3m", "cell": {"a": 5.783}, "sites": [["Mn", "8c", 0.25, 0.25, 0.25], ["W", "4a", 0, 0, 0], ["Si", "4b", 0.5, 0.5, 0.5]]}}, "notes_on_the_results": {"notes": ["The formation energy is relative to antiferromagnetic δ-Mn (lower in r²SCAN than its usual form), bcc W and diamond Si.", "The relaxed crystal is itself among the listed phases, one built by analogy with a form of WTc₂Si.", "No lower state came from starting with parallel or opposed spins.", "It has no gap, as the valence and conduction bands overlap, by at least 0.32 eV.", "With spin–orbit coupling it has no gap, as the valence and conduction bands overlap by at least 0.33 eV. Without it there is none, as they overlap by at least 0.32 eV. The two overlaps come from different k-points, so a change in them needn't all be the coupling's."]}, "run_times": {"relaxation_and_ground_state": ["The learned potential PET-OMat, first guess at the structure, which DFT may not use (4 atoms): 10 s on 4 vCPUs (AMD EPYC).", "r²SCAN single point, 14 runs: from 4 s (4 atoms, 9×9×9 k-mesh, light settings) to 16 s (8 atoms, 432 k-points, spin-polarised, light settings) on 4 vCPUs (AMD EPYC), summing to 2.3 min.", "r²SCAN relaxation, 2 runs (4 atoms): 5 s (9×9×9 k-mesh, 5 steps) and 11 s (16×16×16 k-mesh, 4 steps) on 4 vCPUs (AMD EPYC).", "r²SCAN single point, 2 runs (4 atoms, spin-polarised, light settings): 6 s (9×9×9 k-mesh) and 9 s (864 k-points) on 4 vCPUs (AMD EPYC).", "r²SCAN single point with band energies, 4 runs (4 atoms, 1,024 k-points): from 5 s (bands at 19 k-points) to 9 s (bands at 468 k-points) on 4 vCPUs (AMD EPYC), summing to 25 s.", "r²SCAN single point with density of states (4 atoms, 14×14×14 k-mesh): 9 s on 4 vCPUs (AMD EPYC).", "r²SCAN+SOC single point with density of states (4 atoms, 14×14×14 k-mesh): 9 s on 16 vCPUs (AMD EPYC).", "r²SCAN+SOC single point with band energies (4 atoms, 14×14×14 k-mesh, bands at 9 k-points): 11 s on 4 vCPUs (AMD EPYC).", "Together these used 17 vCPU-minutes."]}}